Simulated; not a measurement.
{"formula": "C6H6N4S4", "space_group": "C2/c", "property": "spin–orbit splittings at the band edges", "method": {"name": "r²SCAN with spin–orbit coupling", "program": "dft", "known_error": "In our tests on 11 semiconductors with no atom heavier than tellurium, r²SCAN's split-off energies were typically 5% under the measured ones (in Carrier and Wei, arXiv:cond-mat/0403409), while its gaps are usually too narrow, and its spin splittings have had only one test against measurement (Sakano et al., arXiv:1205.3005)."}, "notes": ["The bands, and so the gap, were made self-consistent with spin–orbit coupling, with no atom moved.", "The crystal has an inversion, which with time reversal keeps every level twofold, so no band's spins are split.", "Coordinates of k are in the reciprocal axes of the conventional cell.", "The remaining notes are on the crystal's structure and ground state.", "In a crystal of molecules, the gap in r²SCAN+rVV10 was typically 35 to 45% narrower than by G₀W₀ in our tests."], "structure": {"cell": {"a": 8.252, "b": 6.908, "c": 17.626, "beta": 100.32}, "sites": [["C", "8f", 0.0265, 0.2084, 0.0431], ["C", "8f", 0.0713, 0.3903, 0.086], ["C", "8f", 0.1017, 0.3291, 0.6653], ["H", "8f", 0.0262, 0.0878, 0.0831], ["H", "8f", 0.0971, 0.2156, 0.4913], ["H", "8f", 0.1159, 0.1797, 0.0058], ["N", "8f", 0.208, 0.484, 0.0847], ["N", "8f", 0.2268, 0.3555, 0.6305], ["S", "8f", 0.0511, 0.4989, 0.3552], ["S", "8f", 0.1127, 0.1429, 0.7343]], "relaxed_in": "r²SCAN+rVV10", "starting_structure": "a measured one from the Crystallography Open Database"}, "values": {"r²SCAN_gap_without_the_coupling_eV": 3.49, "r²SCAN_gap_with_the_coupling_eV": 3.49, "valence_top_at": "near k = (0, 0.61, 0)", "conduction_bottom_at": "zone-boundary point k = (1, 0, 0)", "valence_spin_splitting_meV": 0, "valence_spin_splitting_coefficient_α_eV_Å": 0, "conduction_spin_splitting_meV": 0, "conduction_spin_splitting_coefficient_α_eV_Å": 0}, "ground_state": {"method": "r²SCAN+rVV10", "program": "dft", "energy_above_hull_meV_per_atom": 284, "magnetic_order": "none"}, "notes_on_the_results": {"notes": ["Without the coupling, neither edge is a threefold level that lies clear of the other bands, so no split-off energy is given.", "The remaining notes are on the crystal's structure and ground state.", "Its volume ends 8% smaller than in the measured structure from which it began. The calculation leaves out thermal and zero-point expansion."]}, "run_times": {"this_property": ["r²SCAN single point (40 atoms, 24 k-points): 10 s on 4 vCPUs (AMD EPYC).", "r²SCAN single point (40 atoms, 100 k-points): 11 s on 16 vCPUs (AMD EPYC).", "r²SCAN single point with band energies, 2 runs (40 atoms, 24 k-points): 7 s (bands at 13 k-points) and 11 s (bands at 50 k-points) on 16 vCPUs.", "r²SCAN+SOC single point with band energies (40 atoms, 24 k-points, with a search for the band edges over many further k-points): 25 s on 16 vCPUs (AMD EPYC).", "Together these used 15 vCPU-minutes."]}}